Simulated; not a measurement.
{"formula": "Rh2Ge3Se3", "space_group": "R-3", "property": "point defect", "of": {"defect": "interstitial H"}, "method": {"name": "DD-RSH-CAM supercell at one k-point, with the atoms held where r²SCAN left them after a search in PBEsol, and corrected for its size", "program": "VASP 6.6.1, with our DFT code for the band gap and the permittivities, our DFT code for the step to the valence-band top, and pydefect 0.10.1 for the correction", "known_error": "Hydrogen's levels were 0.13 eV from measured ones on average in eight semiconductors. Any check of this hybrid's levels against measurement, here or in the notes, used r²SCAN's step from the supercell's highest filled level to the valence-band top. None was repeated with the hybrid's own step, which is used here. That step is calculated in our DFT code, and is taken to be the same in VASP."}, "notes": ["Only its likeliest places were calculated, so a lower one may have been missed. Only the nearest neighbours are listed, so longer bonds may be left out."], "structure": {"cell": {"a": 12.125, "c": 14.93}, "sites": [["Rh", "6c", 0, 0, 0.2469], ["Rh", "18f", 0.0011, 0.4973, 0.2491], ["Ge", "18f", 0.0106, 0.174, 0.8391], ["Ge", "18f", 0.0587, 0.6036, 0.106], ["Se", "18f", 0.0242, 0.1866, 0.3338], ["Se", "18f", 0.0509, 0.597, 0.5966]], "relaxed_in": "r²SCAN", "starting_structure": "a calculated one from the Materials Project"}, "values": {"host_band_gap_eV": 0.88, "stable_charges": [1, -1], "transition_levels": [{"charges": "+1/-1", "above_valence_band_eV": 0.13, "below_conduction_band_eV": 0.75}]}, "ground_state": {"method": "r²SCAN", "program": "our DFT code", "energy_above_hull_meV_per_atom": 0, "magnetic_order": "none"}, "notes_on_the_results": {"notes": ["Charges from +1 to −1 were calculated, in a supercell of 64 atoms whose images lie 12.1 Å apart. There, at one mean-value k-point, away from Γ, VASP relaxed 15 defect structures with PBEsol, and then, with r²SCAN, the best at each charge that the defect held. A relaxation stops, often at its first step in the second functional, once it is predicted to gain under 4 meV more in the first or 8 meV in the second, and that gain is counted. One that runs out of steps may have up to 50 meV left. The size correction (after Kumagai and Oba) uses a static permittivity of 22.", "VASP then ran DD-RSH-CAM on two of the defect's structures and on the perfect cell, with the atoms held. Those are the states that were stable in r²SCAN or might become so, and the hybrid hasn't tested any other charge. The valence-band top is the perfect cell's highest level, moved by DD-RSH-CAM's own step from its k-point to the true top, and the gap of 0.9 eV is DD-RSH-CAM's by our DFT code. The step from the perfect cell's highest filled level to the valence-band top is 0.67 eV, by two DD-RSH-CAM runs in our DFT code on r²SCAN's structures: the perfect supercell at its one k-point, and the crystal's own cell on a k-mesh. Having only one k-point shifts that level, usually downwards through the exact exchange, and counting the step from it cancels that error. DD-RSH-CAM's share of exact exchange falls from 100% at short range to 6% at long range, which is the inverse of the crystal's electronic permittivity, and is half way between at 0.4 Å. Where a band edge is made of d levels whose shell isn't full, DD-RSH-CAM's gap can be far too wide: by 1 to 3 eV in the monoxides from MnO to NiO (Liu et al., 2020, J. Phys.: Condens. Matter 32, 015502). In our tests it is 0.7 eV too wide in TiO₂, whose shell is empty, and in LiCoO₂, whose cobalt has no moment, it is 6.5 eV where HSE06 gives 4.2.", "As the Fermi level rises through the gap, the defect's charge goes from +1 to −1. (+1/−1) lies 0.13 eV above the valence-band top and 0.75 eV below the conduction-band bottom. It takes more than one electron at once (negative U), and there the charge 0 lies 0.12 eV higher by a hydrogen-like estimate.", "Counting from the valence-band top, the study from r²SCAN's energies, in HSE06's gap of 1.0 eV, has (+1/−1) at 0.18 eV. That puts (+1/−1) 0.79 eV below HSE06's conduction-band bottom.", "At a charge of +1, it has 1 Rh at 1.57 Å. At a charge of −1, it has 1 Ge at 1.58 Å, and one Ge atom has moved 0.8 Å towards it.", "The remaining notes are on the crystal's structure and ground state.", "At its size, the gap in r²SCAN is typically 20 to 40% too narrow, by our tests, and can be under half the real one."]}, "run_times": {"this_property": ["Our DFT code, r²SCAN DFPT permittivity and Born charges with their ground state (32 atoms, 54 k-points, further k-points of its own for the field's response): 4.1 min on 16 vCPUs (AMD EPYC).", "Our DFT code, RPA@r²SCAN dielectric matrix at one q-point with its ground state (32 atoms, 1 k-point, 2,643 empty bands, 100 eV screening cutoff): 2.4 min on 16 vCPUs (AMD EPYC).", "Our DFT code, DD-RSH-CAM single point, 2 runs (32 atoms, 32 k-points): 6.4 to 7.0 min each on 32 vCPUs (AMD EPYC).", "Our DFT code, DD-RSH-CAM's screened stand-in single point with band energies (32 atoms, 32 k-points, bands at 1 k-point): 7.0 min on 32 vCPUs (AMD EPYC).", "Our DFT code, r²SCAN single point (32 atoms, 3×3×3 k-mesh): 26 s on 4 vCPUs (AMD EPYC).", "Our DFT code, HSE06 single point with band energies (32 atoms, 32 k-points, bands at 1 k-point): 5.1 min on 32 vCPUs (AMD EPYC).", "Our DFT code, HSE06 single point (32 atoms, 32 k-points): 3.8 min on 32 vCPUs (AMD EPYC).", "Our DFT code, r²SCAN single point with band energies (32 atoms, 32 k-points, bands at 4 k-points): 14 s on 16 vCPUs (AMD EPYC).", "Our DFT code, r²SCAN DFPT Γ-point phonons, permittivity and Born charges with their ground state (32 atoms, 54 k-points, further k-points of its own for the field's response): 10 min on 16 vCPUs (AMD EPYC).", "pydefect, finite-size charge corrections, 17 runs: 2 to 4 s each on 4 vCPUs (AMD EPYC), summing to 42 s.", "Our DFT code, DD-RSH-CAM single point of the perfect supercell for the step to the valence-band top (64 atoms, 1 k-point): 25 s on 16 vCPUs (Intel Xeon).", "Our DFT code, DD-RSH-CAM single point with band edges for the step to the valence-band top (32 atoms, 27 k-points): 53 s on 16 vCPUs (Intel Xeon).", "Its runs, timed or not, include those on the perfect crystal, and the semilocal search for the defect's structures."]}}